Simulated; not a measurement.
{"formula": "TiNb2AuN", "space_group": "P4/mmm", "property": "Bader charges", "method": {"name": "r²SCAN, with Bader's analysis of the density", "program": "our DFT code", "known_error": "In our tests on over 100 crystals, our DFT code's and VASP's mean charges of an element differed by 0.01 e in the median, and by about 0.3 e at most, in perchlorates, where our DFT code's match a calculation with all the electrons."}, "notes": ["A Bader charge is not an oxidation state: in a salt it's usually smaller, and in an alloy it also counts how the atoms share the space.", "Our own script averages the atoms' charges, and gives any maximum of the density on a bond between two like atoms of a non-metal or metalloid to those atoms.", "Electrons between the atoms, as in an electride, count as an atom's unless the density has a maximum there.", "The values leave out spin–orbit coupling."], "caution": "The crystal's structure or ground state is in some doubt; see the notes after the results.", "structure": {"cell": {"a": 4.232, "c": 4.148}, "sites": [["Ti", "1a", 0, 0, 0], ["Nb", "2e", 0, 0.5, 0.5], ["Au", "1c", 0.5, 0.5, 0], ["N", "1b", 0, 0, 0.5]], "relaxed_in": "r²SCAN", "starting_structure": "a calculated one from the Alexandria database"}, "values": {"mean_charges_e": {"Ti": 1.38, "Nb": 1.17, "Au": -1.8, "N": -1.92}, "mean_basin_volumes_Å3": {"Ti": 10.3, "Nb": 14.5, "Au": 24.9, "N": 10.1}}, "ground_state": {"method": "r²SCAN", "program": "our DFT code", "energy_above_hull_meV_per_atom": 105, "magnetic_order": "antiferromagnetic"}, "notes_on_the_results": {"notes": ["The remaining notes are on the crystal's structure and ground state.", "Only some starts reach its moments, and DFT often gives such a metal moments that the real one lacks, so this one's may not be real."]}, "run_times": {"this_property": ["Our DFT code, r²SCAN single point with Bader charges (10 atoms, 576 k-points, spin-polarised): 2.5 min on 4 vCPUs (Intel Xeon)."]}}